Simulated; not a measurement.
{"formula": "Ag2Mn2AlS6", "space_group": "C2/m", "property": "magnetocrystalline anisotropy and orbital moments", "method": {"name": "r²SCAN with spin–orbit coupling, in the projected form, by second variation, summed by tetrahedra", "program": "dft", "known_error": "On 20 ferromagnetic metals in our tests, given their measured structures and orders, it had the measured easy direction for 16 and the anisotropy constant within a factor of two for 10, but another order can reverse its sign. r²SCAN has no unique form for spins that can tilt. On 60 random magnets with small cells, in the DFT code but with smearing, older PAW data and coarser k-meshes, the spin–orbit part in its multicollinear form, which we trust less, differed from the projected form's by a median of 21%, and had the other sign for 6. In the projected form, second variation came within 10% of self-consistent runs for 56 of the 58 of those that had both."}, "notes": ["These values belong to the calculated collinear order, which may well not be the real one, and another order would have others.", "The anisotropy field is 2K/M, the magnetic hardness is √(K/μ₀M²), and the bound on the energy product is for a coercivity as large as that field.", "The anisotropy is for 0 K, and includes the dipolar energy. We haven't tested the orbital moments against measurements.", "An element's sites are numbered as they come in the structure.", "The remaining notes are on the crystal's structure and ground state.", "Without a U, r²SCAN can turn an insulating sulfide or selenide with moments into a metal, as r²SCAN did GaV₄S₈ in our tests, though most such metals had no gap in HSE06 either.", "r²SCAN can give a metal moments that are too large, or that the real one lacks, and can choose the wrong order."], "caution": "The crystal's structure or ground state is in some doubt; see the notes after the results.", "values": {"anisotropy_constant_MJ_per_m3": 0.24, "anisotropy_energy_meV_per_magnetic_atom": 0.16, "easy_axis": "[1 0 0.39]", "direction_is_clear_of_the_k_point_error": true, "anisotropy_field_T": 1.5, "magnetic_hardness_parameter": 1.38, "bound_on_the_energy_product_kJ_per_m3": 32, "spin_magnetisation_T": 0.4, "orbital_moments_μB": {"spins along [1 0 0.39]": {"Ag": 0.005}, "spins along b": {"Ag": 0.012}}}, "structure": {"cell": {"a": 6.091, "b": 10.4, "c": 7.816, "beta": 124.75}, "sites": [["Ag", "4g", 0, 0.3437, 0], ["Mn", "4h", 0, 0.3333, 0.5], ["Al", "2c", 0, 0, 0.5], ["S", "4i", 0.4818, 0, 0.7041], ["S", "8j", 0.0037, 0.168, 0.2898]], "relaxed_in": "r²SCAN", "starting_structure": "a calculated one from the Alexandria database"}, "ground_state": {"method": "r²SCAN", "program": "dft", "energy_above_hull_meV_per_atom": 46, "magnetic_order": "ferromagnetic"}, "notes_on_the_results": {"notes": ["Spin–orbit coupling is added to the collinear state by second variation. In r²SCAN the spin moments within atomic spheres are Ag −0.05, Mn 3.53, S1 −0.09, S2 −0.08 μB.", "The easiest direction is [1 0 0.39]. Spins along b cost 0.155 meV per magnetic atom more, and along [0.12 0 1], the hardest, 0.159. The barrier between the first two is K = 0.244 MJ/m³, to within about 0.002 from the k-points and how they are summed.", "In meV per magnetic atom, the energy along b less that along [1 0 0.39] is made of +0.160 from spin–orbit coupling in second variation with smearing, +0.003 from removing the smearing and −0.008 from the dipolar fields between the atoms (without a sample's shape). Half the change in each element's spin–orbit energy is Ag −0.010, Mn +0.185, Al +0.000, S −0.015. That splits what two elements cause together equally between them, and would add up to the first part if second order were exact.", "Orbital moments are means over a site's atoms, projected on orthogonalised (Löwdin) atomic orbitals, in second variation, and positive where parallel to the atom's spin.", "The dipolar part is summed over the spin density of the run without spin–orbit coupling. It leaves out each atom's field on itself, taking an atom to be all the points that lie nearest to it. With touching spheres as the atoms, it would be −0.006 meV per magnetic atom, in place of −0.008.", "In its projected form, r²SCAN sees the spin density only along the direction that is being tested, so a tilt of the spins away from that direction has no exchange field.", "The finest k-mesh has 1,536 points. The directions' energies are summed on it by tetrahedra, which have no smearing but converge more slowly with the k-mesh. The density, the spin and orbital moments and the elements' shares have a Gaussian smearing of 0.1 eV. The PAW data and the cutoff, of 528 eV, are the defaults of the DFT code.", "The remaining notes are on the crystal's structure and ground state.", "The crystal's relaxation moved far from the starting structure."]}, "run_times": {"this_property": ["r²SCAN single point (11 atoms, 192 k-points, spin-polarised): 37 s on 4 vCPUs (Intel Xeon).", "NumPy and SciPy, dipolar sum over the spin density: 7 s on 4 vCPUs (Intel Xeon).", "r²SCAN single point with force-theorem magnetic anisotropy, continued from the converged state (11 atoms, 192 k-points, 1,536-point k-mesh for the non-self-consistent bands, spin-polarised): 4.8 min on 4 vCPUs (Intel Xeon).", "Together these used 22 vCPU-minutes."]}}